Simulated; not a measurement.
{"material": "ZrOs₂ on 6H-SiC(0001)", "family": "contacts to silicon carbide", "design": {"semiconductor": "6H-SiC", "face": "(0001)", "contact": "ZrOs2"}, "name": "ZrOs₂ on 6H-SiC(0001)", "semiconductor": "6H-SiC", "semiconductor_face": "(0001)", "contact": "ZrOs2", "contact_structure": "relaxed from COD 1539255", "contact_space_group": "P6_3/mmc", "spin": "none, so any magnetic order is left out", "terminating_element": null, "segregated_element": null, "method": "Periodic cells of alternating semiconductor and contact, each with two interfaces and its own orientation of the contact, which takes the strain. The learned potential PET-MAD chose each cell's endings and arrangement. Our DFT code then relaxed all but the semiconductor's middle in r²SCAN (PAW, 480 eV). A barrier joins r²SCAN's Fermi level to the bulk's HSE06 band edges through the electrostatic potential in that middle, with spin–orbit coupling in the valence edge. It is the named face's, and the interface energy is the mean of that face's and the opposite one's. The interface energy is against the bulk semiconductor and the strained contact, whose strain energy is the learned potential's, at the chemical potentials given, which are in the middle of any range that is left free, and against the pure element for any added atoms. That with no reservoir has each cell at the potentials that favour it least, of those that the two crystals allow. A relaxation has settled once its forces are under 0.12 eV/Å and the next step promises under 0.03 eV, or once they are under 0.35 eV/Å and two steps have gained under 0.03 eV.", "check_against_measurements": {"summary": "This method failed its comparison with measurements on such contacts. Against 8 published barriers of cleanly laid or reacted contacts on bare 6H-SiC, it was 0.39 eV off (root mean square), and 0.18 eV too high on average. Seven more, on oxygen-covered 3C-SiC, were 0.71 eV too low. Over all 15, the difference between two contacts was 0.51 eV off, which is worse than the 0.41 eV of predicting none, and had the right sign in only 12 of 23 pairs that differ by 0.2 eV or more. Most compounds, and interface energies, are unchecked. The calculated gaps are 0.11 to 0.14 eV under the measured ones in Hara's thesis (Kyoto University). So these values are this method's, and aren't known to be a real contact's.", "properties": {}}, "notes": ["on this polar face the barrier is rough, as the potential's slope in the semiconductor's middle is followed in a straight line to the face", "every interface is clean and at 0 K; the search lets the outer 3 to 4 Å of each crystal mix, which for a reactive metal can take up most or all of the contact, as that may be only 11 Å thick", "the search is short and can miss the lowest arrangement, and the barriers have no image lowering or band bending", "the k-mesh is shifted to leave out the zone's centre, so states at a band's very edge aren't sampled; a negative barrier means that the Fermi level lies in the band, and its size is rough", "VASP supplied the band edges' small steps from the k-mesh to the true extrema, and the spin–orbit shift", "the search could add or remove outer atoms, so the element that meets the contact needn't be the one that usually ends this face"], "caution": "Some of these results are doubtful; see the notes after them.", "electron_barrier_eV": 0.83, "hole_barrier_eV": 2.08, "hse06_band_gap_eV": 2.91, "interface_energy_J_per_m2": 1.16, "interface_energy_with_no_reservoir_J_per_m2": 1.93, "values_are": "means over the cells", "cells_without_a_result": 0, "barrier_standard_error_eV": 0.27, "barrier_standard_error_is": "from the 0.27 eV by which such a contact's cells usually scatter", "chemical_potentials_against_the_elements_eV": {"Si": -0.36, "C": -0.36, "Zr": -0.65, "Os": -0.32}, "cells": [{"contact_face": "(0001)", "contact_strains_percent": [2.5, 2.5], "area_angstrom2": 24.6, "formula": "C24Os18Si27Zr11", "electron_barrier_eV": 0.83, "hole_barrier_eV": 2.08, "interface_energy_J_per_m2": 1.16, "rough_electron_barrier_at_the_opposite_face_eV": 2.37, "k_mesh": [6, 6, 1], "largest_force_eV_per_angstrom": 0.069, "relaxation_settled": true, "thickest_mixed_layer_angstrom": 1.6, "contact_atoms": 29, "contact_atoms_over_3.6_angstrom_from_the_semiconductors": 21, "structure_from_the_learned_potential": {"lattice_angstrom": [[0.0, 5.329, 0.0], [-4.615, -2.664, 0.0], [-1.307, -1.71, 42.62]], "species": ["Os", "Os", "Os", "Zr", "Os", "Zr", "Si", "Si", "Zr", "Os", "Si", "C", "C", "C", "Si", "Si", "Si", "C", "C", "C", "Si", "Si", "Si", "C", "C", "C", "Si", "Si", "Si", "C", "C", "C", "Si", "Si", "Si", "C", "C", "C", "Si", "Si", "Si", "C", "C", "C", "Si", "Si", "Si", "C", "C", "C", "Si", "Si", "Si", "C", "C", "C", "Si", "Si", "Si", "Zr", "Os", "Zr", "Os", "Os", "Os", "Zr", "Os", "Zr", "Os", "Os", "Os", "Zr", "Os", "Zr", "Os", "Os", "Os", "Zr", "Os", "Zr"], "cartesian_positions_angstrom": [[-2.578, 0.332, -15.292], [-2.568, 3.114, -15.283], [-0.18, 1.723, -15.264], [-0.202, 4.4, -13.773], [-1.868, 1.705, -13.17], [-3.281, -0.935, -12.652], [-0.918, 3.08, -11.46], [-0.881, 0.398, -11.404], [-3.208, 1.709, -10.296], [-4.369, -0.859, -9.857], [-2.001, -0.958, -9.67], [-3.069, 1.774, -7.923], [-1.543, 4.436, -7.844], [0.002, 1.778, -7.792], [-4.585, 2.642, -7.28], [-3.08, 0.039, -7.243], [-1.566, 2.641, -7.257], [-3.072, 0.006, -5.33], [-0.001, -0.007, -5.353], [-1.546, 2.665, -5.342], [-0.001, 1.775, -4.735], [-1.537, 4.44, -4.729], [-3.079, 1.778, -4.725], [0.0, 1.776, -2.831], [-1.538, 4.441, -2.831], [-3.077, 1.776, -2.831], [-1.538, 0.888, -2.204], [-3.077, -1.776, -2.204], [0.0, 3.553, -2.204], [-1.538, 0.888, -0.317], [-3.077, -1.776, -0.317], [0.0, 3.553, -0.317], [-3.077, 0.0, 0.314], [0.0, 0.0, 0.314], [-1.538, 2.664, 0.314], [-3.077, 0.0, 2.206], [0.0, 0.0, 2.206], [-1.538, 2.664, 2.206], [-1.538, 0.888, 2.831], [-3.077, -1.776, 2.831], [0.0, 3.553, 2.831], [-1.542, 0.885, 4.724], [-3.078, -1.771, 4.724], [0.005, 3.552, 4.724], [-0.011, 1.775, 5.347], [-1.531, 4.433, 5.347], [-3.073, 1.787, 5.348], [-0.019, 1.775, 7.243], [-1.526, 4.428, 7.243], [-3.071, 1.795, 7.244], [-3.077, 0.001, 7.784], [-4.616, 2.666, 7.877], [-1.539, 2.666, 7.928], [-3.076, 0.0, 9.615], [-4.615, 2.666, 9.801], [-1.54, 2.664, 9.908], [-1.6, -0.768, 10.435], [-3.149, 1.663, 10.435], [-4.481, -0.892, 10.436], [-1.542, 2.67, 12.421], [-3.083, 0.006, 12.534], [-4.619, 2.669, 13.15], [-0.028, 2.681, 14.748], [-2.312, 3.979, 14.749], [-2.299, 1.352, 14.748], [-0.008, 5.34, 16.247], [-3.084, 0.012, 16.891], [-1.544, 2.675, 17.39], [-1.468, 0.008, 18.948], [-3.889, -1.383, 18.95], [-3.883, 1.407, 18.95], [-1.543, 2.676, 20.483], [-3.083, 0.009, 21.045], [-0.004, 5.34, 21.601], [-2.278, 3.95, 23.141], [-2.283, 1.405, 23.141], [-0.076, 2.677, 23.142], [-0.013, 5.344, 24.676], [-3.091, 0.016, 25.233], [-1.549, 2.68, 25.786]]}, "structure_relaxed_in_r2scan": {"lattice_angstrom": [[0.0, 5.329, 0.0], [-4.615, -2.664, 0.0], [-1.152, -1.73, 42.64]], "species": ["Os", "Os", "Os", "Zr", "Os", "Zr", "Si", "Si", "Zr", "Os", "Si", "C", "C", "C", "Si", "Si", "Si", "C", "C", "C", "Si", "Si", "Si", "C", "C", "C", "Si", "Si", "Si", "C", "C", "C", "Si", "Si", "Si", "C", "C", "C", "Si", "Si", "Si", "C", "C", "C", "Si", "Si", "Si", "C", "C", "C", "Si", "Si", "Si", "C", "C", "C", "Si", "Si", "Si", "Zr", "Os", "Zr", "Os", "Os", "Os", "Zr", "Os", "Zr", "Os", "Os", "Os", "Zr", "Os", "Zr", "Os", "Os", "Os", "Zr", "Os", "Zr"], "cartesian_positions_angstrom": [[-2.725, 0.331, -15.33], [-2.728, 3.11, -15.327], [-0.347, 1.733, -15.308], [-0.348, 4.402, -13.818], [-2.025, 1.716, -13.198], [-3.447, -0.931, -12.711], [-1.022, 3.081, -11.452], [-1.014, 0.38, -11.434], [-3.283, 1.726, -10.253], [-4.435, -0.918, -9.876], [-2.097, -0.935, -9.621], [-3.069, 1.766, -7.907], [-1.544, 4.441, -7.844], [0.014, 1.795, -7.821], [-4.585, 2.655, -7.279], [-3.08, 0.033, -7.213], [-1.56, 2.643, -7.257], [-3.072, 0.003, -5.324], [-0.001, -0.003, -5.358], [-1.542, 2.668, -5.344], [-0.001, 1.776, -4.729], [-1.536, 4.443, -4.725], [-3.076, 1.778, -4.723], [0.0, 1.776, -2.831], [-1.538, 4.441, -2.831], [-3.077, 1.776, -2.831], [-1.538, 0.888, -2.204], [-3.077, -1.776, -2.204], [0.0, 3.553, -2.204], [-1.538, 0.888, -0.317], [-3.077, -1.776, -0.317], [0.0, 3.553, -0.317], [-3.077, 0.0, 0.314], [0.0, 0.0, 0.314], [-1.538, 2.664, 0.314], [-3.077, 0.0, 2.206], [0.0, 0.0, 2.206], [-1.538, 2.664, 2.206], [-1.538, 0.888, 2.831], [-3.077, -1.776, 2.831], [0.0, 3.553, 2.831], [-1.542, 0.884, 4.726], [-3.078, -1.77, 4.726], [0.006, 3.552, 4.726], [-0.012, 1.775, 5.344], [-1.531, 4.432, 5.344], [-3.072, 1.788, 5.343], [-0.016, 1.774, 7.24], [-1.527, 4.425, 7.24], [-3.069, 1.794, 7.239], [-3.075, 0.001, 7.784], [-4.615, 2.664, 7.872], [-1.537, 2.663, 7.926], [-3.076, 0.001, 9.615], [-4.615, 2.664, 9.779], [-1.537, 2.665, 9.908], [-1.594, -0.769, 10.44], [-3.152, 1.669, 10.441], [-4.484, -0.899, 10.44], [-1.536, 2.667, 12.417], [-3.079, 0.001, 12.528], [-4.617, 2.663, 13.2], [-0.013, 2.716, 14.734], [-2.353, 3.954, 14.732], [-2.25, 1.317, 14.737], [-0.001, 5.326, 16.278], [-3.075, -0.013, 16.877], [-1.539, 2.653, 17.386], [-1.471, 0.002, 18.93], [-3.872, -1.397, 18.943], [-3.902, 1.385, 18.932], [-1.552, 2.649, 20.475], [-3.08, -0.006, 21.038], [-0.015, 5.32, 21.571], [-2.289, 3.928, 23.131], [-2.284, 1.389, 23.13], [-0.08, 2.669, 23.118], [-0.02, 5.332, 24.647], [-3.112, -0.004, 25.223], [-1.56, 2.649, 25.765]]}}], "notes_on_the_results": {"notes": ["in its cell the two crystals have mixed, so the interface isn't abrupt: the barrier there is that of the mixed layer found, and not of the contact's own crystal and face, and the interface energy includes the heat of that reaction, as far as this thin cell and short search let it go", "the search could add or remove atoms at the chemical potentials given, as if from a reservoir, and the interface energy includes what that gained; had the two crystals been their only source, with pure elements left over, the same cells would give 1.93 J/m², or less if those elements reacted in turn"]}, "run_times": ["structure search with the learned potential PET-MAD (80 atoms): 275 s on 16 vCPUs (Intel Xeon).", "r²SCAN relaxation in our DFT code (80 atoms): 659 s on 16 vCPUs (Intel Xeon).", "r²SCAN single point in our DFT code (80 atoms): 415 s on 16 vCPUs (Intel Xeon)."]}